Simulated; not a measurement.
{"formula": "CsTmP4O12·6H2O", "space_group": "C2/c", "property": "elastic stiffness", "method": {"name": "r²SCAN, from the stresses under strains of about 1% with the atoms relaxed, at 0 K", "program": "our DFT code", "known_error": "In our tests of r²SCAN on semiconductors and insulators without moments, the bulk modulus was typically 6% from the measured one (167 crystals), and the shear modulus 4%, mostly too high (57)."}, "notes": ["The constants are the independent ones, in Voigt's notation, with x along a and y in the plane of a and b.", "The first three moduli are a polycrystal's, as Hill's means of Reuss's and Voigt's bounds, and they give the sound speeds and the Debye temperature. The hydrostatic bulk modulus is a single crystal's, in the limit of zero pressure. The minimum conductivity is Cahill's estimate of what vibrations alone would carry in the same solid fully disordered, at high temperature, and isn't the crystal's.", "An elastically stable crystal can still have unstable vibrations.", "With 4f held in the core, any softening from those electrons' order or their response to a strain is left out. In our tests on 19 such crystals of trivalent lanthanides, eight of them elements, the bulk modulus was typically 4% from the measured one.", "The remaining notes are on the crystal's structure and ground state.", "Tm is calculated as trivalent, with its 4f electrons held in the core, so their moment and levels are left out. Its PAW file is pslibrary's, regenerated with an added f projector that was set by agreement with VASP.", "Tm's empty 4f level may really lie below the conduction band, and narrow the gap.", "The gap in r²SCAN is usually too narrow, unless a real 4f level lies inside it."], "values": {"bulk_modulus_GPa": 31.0, "shear_modulus_GPa": 16.8, "young_modulus_GPa": 42.7, "poisson_ratio": 0.27, "elastically_stable": true, "elastic_constants_GPa": {"C11": 47.0, "C12": 21.3, "C13": 19.7, "C22": 35.4, "C23": 22.2, "C33": 87.3, "C44": 22.8, "C55": 21.8, "C66": 11.9, "C15": 0.8, "C25": 3.8, "C35": 0.5, "C46": 2.3}, "density_g_per_cm3": 3.05, "hydrostatic_bulk_modulus_GPa": 29.1, "bulk_modulus_bounds_GPa": [29.1, 32.9], "shear_modulus_bounds_GPa": [15.2, 18.4], "universal_anisotropy_index": 1.2, "bulk_over_shear_modulus": 1.85, "young_moduli_along_x_y_z_GPa": [33.6, 23.0, 72.1], "linear_compressibilities_along_x_y_z_per_TPa": [10.7, 19.7, 4.05], "longitudinal_sound_speed_km_per_s": 4.19, "transverse_sound_speed_km_per_s": 2.35, "mean_sound_speed_km_per_s": 2.61, "debye_temperature_K": 350, "minimum_lattice_thermal_conductivity_W_per_m_K": 1.0}, "structure": {"cell": {"a": 8.629, "b": 12.188, "c": 15.049, "beta": 90.93}, "sites": [["Cs", "4e", 0, 0.0414, 0.25], ["Tm", "4e", 0, 0.3945, 0.25], ["H", "8f", 0.0498, 0.2268, 0.1058], ["H", "8f", 0.0278, 0.1962, 0.6066], ["H", "8f", 0.0956, 0.1311, 0.948], ["H", "8f", 0.1311, 0.2491, 0.3915], ["H", "8f", 0.1944, 0.1862, 0.8173], ["H", "8f", 0.2187, 0.2417, 0.7224], ["P", "8f", 0.1236, 0.4121, 0.5858], ["P", "8f", 0.2066, 0.4639, 0.9254], ["O", "8f", 0.0301, 0.2737, 0.369], ["O", "8f", 0.0503, 0.4011, 0.9525], ["O", "8f", 0.0564, 0.1435, 0.8874], ["O", "8f", 0.1353, 0.4965, 0.1513], ["O", "8f", 0.1608, 0.1119, 0.0607], ["O", "8f", 0.1753, 0.3004, 0.6143], ["O", "8f", 0.1837, 0.4833, 0.3369], ["O", "8f", 0.2186, 0.4403, 0.499], ["O", "8f", 0.2278, 0.2925, 0.2273]], "relaxed_in": "r²SCAN", "starting_structure": "a measured one from the Crystallography Open Database"}, "ground_state": {"method": "r²SCAN", "program": "our DFT code", "energy_above_hull_meV_per_atom": 29, "magnetic_order_without_4f_moments": "none"}, "run_times": {"this_property": ["Our DFT code, r²SCAN relaxation in a fixed cell for the elastic constants, 9 runs (72 atoms, 24 k-points): from 31 s (8 steps) to 2.6 min (10 steps) on 16 vCPUs, summing to 13 min."]}}